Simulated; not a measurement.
{"formula": "Cs13Nb2In6As10", "space_group": "P-1", "property": "Bader charges", "method": {"name": "r²SCAN+rVV10, with Bader's analysis of the density", "program": "our DFT code", "known_error": "In our tests on over 100 crystals, our DFT code's and VASP's mean charges of an element differed by 0.01 e in the median, and by about 0.3 e at most, in perchlorates, where our DFT code's match a calculation with all the electrons."}, "notes": ["Sites are numbered by element in the order of the structure's list, and are given only where an element's atoms differ by 0.05 e or more.", "A Bader charge is not an oxidation state: in a salt it's usually smaller, and in an alloy it also counts how the atoms share the space.", "Our own script averages the atoms' charges, and gives any maximum of the density on a bond between two like atoms of a non-metal or metalloid to those atoms.", "The remaining notes are on the crystal's structure and ground state.", "r²SCAN+rVV10 can choose the wrong magnetic order, or give one to a crystal that really has none."], "caution": "The crystal's structure or ground state is in some doubt; see the notes after the results.", "structure": {"cell": {"a": 9.609, "b": 9.543, "c": 13.946, "alpha": 84.17, "beta": 81.87, "gamma": 65.58}, "sites": [["Cs", "1a", 0, 0, 0], ["Cs", "2i", 0.0081, 0.6287, 0.6419], ["Cs", "2i", 0.1949, 0.5749, 0.9152], ["Cs", "2i", 0.2363, 0.1875, 0.5875], ["Cs", "2i", 0.3456, 0.0788, 0.8845], ["Cs", "2i", 0.4099, 0.3503, 0.1683], ["Cs", "2i", 0.4229, 0.7298, 0.5742], ["Nb", "2i", 0.129, 0.7601, 0.2262], ["In", "2i", 0.1204, 0.9491, 0.4134], ["In", "2i", 0.2269, 0.0666, 0.1715], ["In", "2i", 0.4798, 0.6957, 0.2935], ["As", "2i", 0.0053, 0.6285, 0.1587], ["As", "2i", 0.0492, 0.9605, 0.7448], ["As", "2i", 0.2224, 0.6335, 0.3859], ["As", "2i", 0.3788, 0.0157, 0.3409], ["As", "2i", 0.3584, 0.7568, 0.1113]], "relaxed_in": "r²SCAN+rVV10", "starting_structure": "a measured one from the Crystallography Open Database"}, "values": {"mean_charges_e": {"Cs": 0.71, "Nb": 1.24, "In": 0.15, "As": -1.26}, "charges_of_unlike_sites_e": {"Cs1": 0.67, "Cs2": 0.71, "Cs3": 0.73, "Cs4": 0.7, "Cs5": 0.69, "Cs6": 0.71, "Cs7": 0.71, "In1": 0.29, "In2": 0.08, "In3": 0.07, "As1": -1.31, "As2": -1.23, "As3": -1.22, "As4": -1.27, "As5": -1.24}, "mean_basin_volumes_Å3": {"Cs": 39.6, "Nb": 16.7, "In": 33.2, "As": 40.4}}, "ground_state": {"method": "r²SCAN+rVV10", "program": "our DFT code", "energy_above_hull_meV_per_atom": 14, "magnetic_order": "ferromagnetic", "kind_of_order_is_decided_in_this_method": false}, "notes_on_the_results": {"notes": ["The remaining notes are on the crystal's structure and ground state.", "The magnetic order is undecided, since a rougher run with opposed spins, which are slight within the atomic spheres, ended near or below parallel spins and wasn't followed up.", "In r²SCAN+rVV10, a gap as narrow as this crystal's is often half the real one, or less."]}, "run_times": {"this_property": ["Our DFT code, r²SCAN+rVV10 single point with Bader charges (31 atoms, 48 k-points, spin-polarised): 3.6 min on 16 vCPUs (AMD EPYC)."]}}